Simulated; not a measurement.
{"formula": "BiPt3O6", "space_group": "Cmmm", "property": "Bader charges", "method": {"name": "r²SCAN, with Bader's analysis of the density", "program": "our DFT code", "known_error": "In our tests on over 100 crystals, our DFT code's and VASP's mean charges of an element differed by 0.01 e in the median, and by about 0.3 e at most, in perchlorates, where our DFT code's match a calculation with all the electrons."}, "notes": ["Sites are numbered by element in the order of the structure's list, and are given only where an element's atoms differ by 0.05 e or more.", "A Bader charge is not an oxidation state: in a salt it's usually smaller, and in an alloy it also counts how the atoms share the space.", "Our own script averages the atoms' charges, and gives any maximum of the density on a bond between two like atoms of a non-metal or metalloid to those atoms.", "Electrons between the atoms, as in an electride, count as an atom's unless the density has a maximum there.", "The values leave out spin–orbit coupling."], "structure": {"cell": {"a": 7.193, "b": 10.241, "c": 3.446}, "sites": [["Bi", "2a", 0, 0, 0], ["Pt", "2b", 0.5, 0, 0], ["Pt", "4f", 0.25, 0.25, 0.5], ["O", "4j", 0, 0.1622, 0.5], ["O", "8p", 0.2033, 0.3671, 0]], "relaxed_in": "r²SCAN", "starting_structure": "a calculated one from the Alexandria database"}, "values": {"mean_charges_e": {"Bi": 1.95, "Pt": 1.27, "O": -0.96}, "charges_of_unlike_sites_e": {"Pt1": 0.98, "Pt2": 1.41, "O1": -1.03, "O2": -0.92}, "mean_basin_volumes_Å3": {"Bi": 16.8, "Pt": 15.8, "O": 10.5}}, "ground_state": {"method": "r²SCAN", "program": "our DFT code", "energy_above_hull_meV_per_atom": 93, "magnetic_order": "none"}, "run_times": {"this_property": ["Our DFT code, r²SCAN single point with Bader charges (10 atoms, 686 k-points): 28 s on 4 vCPUs (AMD EPYC)."]}}